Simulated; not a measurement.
{"formula": "Ca3Ga2Sn2", "space_group": "Immm", "property": "relaxed structure and formation energy", "method": {"name": "r²SCAN", "program": "dft", "known_error": "On alloys and other crystals with few anions or none in our tests, it missed measured formation enthalpies by 0.05 eV per atom and volumes by 1.5% on average. Its competing phases and elements may have used any of our builds. Put on one zero, their energies agreed within 0.13 meV per atom in nine of ten, but about one magnetic run in fifty ended in another state."}, "notes": ["A learned potential took the relaxation's first steps, and DFT finished it. No distortion of lower symmetry was looked for, except any that an order of spins or orbitals brings, so the crystal may be unstable against one.", "The values with spin–orbit coupling rest on a further run, with no atom moved. All the others leave it out.", "The hull is built from a list of measured and predicted phases of these elements, in the same method. Most of those were relaxed by a learned potential and then loosely by DFT, which in a few left the potential's cell as it was.", "The states at the Fermi level are averaged over about 0.1 eV.", "A label such as Ca1 counts that element's sites, in the structure's order.", "The formation energy is relative to fcc Ca, α-Ga and grey Sn.", "Our list of phases has no other structure of this formula, so none was compared.", "r²SCAN puts grey tin, the reference for Sn, about 0.1 eV per atom too far below white tin, the metal (against the real difference in Mehl et al., arXiv:2010.07168). So a metal's formation energy can be about 0.1 eV too high for each Sn atom, as our fit to measured intermetallics also finds, with a wide scatter. That changes its energy above the hull only where elemental Sn is a competing phase."], "structure": {"cell": {"a": 4.338, "b": 4.659, "c": 18.908}, "sites": [["Ca", "2a", 0, 0, 0], ["Ca", "4j", 0.5, 0, 0.181], ["Ga", "4i", 0, 0, 0.4369], ["Sn", "4j", 0.5, 0, 0.355]], "relaxed_in": "r²SCAN", "before_relaxation": {"source": "a calculated one from the Open Quantum Materials Database", "space_group": "Immm", "cell": {"a": 4.364, "b": 4.646, "c": 19.04}, "sites": [["Ca", "2a", 0, 0, 0], ["Ca", "4j", 0.5, 0, 0.1816], ["Ga", "4i", 0, 0, 0.4365], ["Sn", "4j", 0.5, 0, 0.354]]}}, "values": {"formation_energy_eV_per_atom": -0.676, "energy_above_hull_meV_per_atom": 10, "cohesive_energy_eV_per_atom": 3.31, "band_gap_eV": 0.0, "states_at_fermi_level_per_eV_per_atom": 0.25, "unenhanced_sommerfeld_coefficient_mJ_per_K2_per_mol_of_atoms": 0.6, "density_g_per_cm3": 4.32, "volume_Å3_per_atom": 27.29, "magnetic_order": "none", "formation_energy_with_spin_orbit_eV_per_atom": -0.677, "band_gap_with_spin_orbit_eV": 0.0, "states_at_fermi_level_with_spin_orbit_per_eV_per_atom": 0.25, "dimensions_of_bonding": 3, "is_polar": false, "nearest_neighbours_Å": {"Ga–Ga": 2.39, "Ga–Sn": 2.67, "Ca–Ga": 3.22}, "neighbours": {"Ca1": "8 Ga at 3.40 Å, 4 Sn at 3.60 Å and 4 Ca at 4.05 Å", "Ca2": "2 Ga at 3.22 Å, 5 Sn (4 at 3.25 and 1 at 3.29 Å) and 6 Ca (2 at 4.05 and 4 at 4.12 Å)", "Ga": "1 Ga at 2.39 Å, 2 Sn at 2.67 Å and 6 Ca (2 at 3.22 and 4 at 3.40 Å)", "Sn": "2 Ga at 2.67 Å (109° apart) and 7 Ca (4 at 3.25, 1 at 3.29 and 2 at 3.60 Å)"}, "lowest_mixture_of_other_formulas": [{"formula": "CaSn", "space_group": "Cmcm", "share_of_atoms": 0.571, "formation_energy_eV_per_atom": -0.75, "structure_is_from": "the Materials Project"}, {"formula": "CaGa2", "space_group": "P6_3/mmc", "share_of_atoms": 0.429, "formation_energy_eV_per_atom": -0.601, "structure_is_from": "the Materials Project"}], "energy_above_that_mixture_meV_per_atom": 10}, "notes_on_the_results": {"notes": ["The relaxed crystal is itself among the listed phases, one from OQMD.", "No moments survive from a start with parallel spins.", "Its electrons could fill whole bands, but these overlap the next by at least 1.63 eV."]}, "run_times": {"relaxation_and_ground_state": ["The learned potential PET-MAD, first guess at the structure, which DFT may not use (7 atoms): 18 s on 4 vCPUs (AMD EPYC).", "r²SCAN single point, 4 runs (7 atoms): from 8 s (160 k-points, light settings) to 15 s (512 k-points) on 4 vCPUs (AMD EPYC), summing to 46 s.", "r²SCAN relaxation (7 atoms, 200 k-points, 6 steps): 9 s on 16 vCPUs (AMD EPYC).", "r²SCAN single point with band energies (7 atoms, 243 k-points, bands at 220 k-points): 9 s on 16 vCPUs (AMD EPYC).", "r²SCAN single point with density of states (7 atoms, 147 k-points, 1,176-point k-mesh for the density of states): 10 s on 16 vCPUs (AMD EPYC).", "r²SCAN+SOC single point with density of states (7 atoms, 147 k-points, 1,176-point k-mesh for the density of states): 29 s on 16 vCPUs (AMD EPYC).", "Together these used 19 vCPU-minutes."]}}